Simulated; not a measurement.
{"formula": "Cr2FeIr6", "space_group": "Fmmm", "property": "plasma frequency and Fermi velocity", "method": {"name": "r²SCAN", "program": "The DFT code and BoltzTraP2 26.3.1", "known_error": "In our tests on 28 metals, its plasma frequencies missed the measured ones by 13% in the median and were mostly too high, most of all in the magnets Fe and FeSn, at 1.7 and 2.6 times the measured."}, "notes": ["BoltzTraP2 interpolated the bands from 7684 irreducible k-points. The sums over the Fermi surface are at 300 K, without spin–orbit coupling. The plasma frequency is Drude's, unscreened. All electrons are taken to have one mean free path λ, which isn't calculated. Correlations that make electrons heavier are left out.", "These are the figures of the magnetic order that is given, and can change much with that order.", "The remaining notes are on the crystal's structure and ground state.", "r²SCAN puts the magnetic metals Cr, Fe and Co too low in energy beside many of their compounds, so one that has been made can seem unstable, most of all where that element is among its competing phases.", "r²SCAN can give a metal moments that are too large, or that the real one lacks, and can choose the wrong order."], "values": {"plasma_frequency_eV": 3.99, "rms_fermi_velocity_1e5_m_per_s": 3.45, "resistivity_times_mean_free_path_1e-16_ohm_m2": 12.0, "lowest_plasma_frequency_eV": 3.16, "highest_plasma_frequency_eV": 4.86, "resistivity_times_mean_free_path_along_best_axis_1e-16_ohm_m2": 8.62, "resistivity_times_mean_free_path_along_worst_axis_1e-16_ohm_m2": 16.0}, "structure": {"cell": {"a": 3.813, "b": 11.241, "c": 11.446}, "sites": [["Cr", "8i", 0, 0, 0.3346], ["Fe", "4a", 0, 0, 0], ["Ir", "8h", 0, 0.3371, 0], ["Ir", "16m", 0, 0.1624, 0.1677]], "relaxed_in": "r²SCAN", "starting_structure": "a calculated one from the Alexandria database"}, "ground_state": {"method": "r²SCAN", "program": "dft", "energy_above_hull_meV_per_atom": 81, "magnetic_order": "antiferromagnetic"}, "notes_on_the_results": {"notes": ["The plasma frequency is 4.86 eV along a, 3.77 along c and 3.16 along b, with a root mean square of 3.99. On their own k-mesh, these sums have 0.70 states per eV and atom at the Fermi level.", "The resistivity times λ is 8.62 × 10⁻¹⁶ Ω m² along a, 13.8 along c and 16.0 along b, with a harmonic mean of 12.0."]}, "run_times": {"this_property": ["r²SCAN single point with band energies, 44 runs (18 atoms, 324 k-points, spin-polarised): from 25 s (bands at 68 k-points) to 4.6 min (bands at 334 k-points) on 16 vCPUs, summing to 67 min.", "BoltzTraP2, band interpolation and Boltzmann transport, 5 runs (18 atoms): from 5 s (34 bands, 68 irreducible k-points) to 77 s (34 bands, 2,742 irreducible k-points) on 4 vCPUs (AMD EPYC), summing to 1.9 min.", "BoltzTraP2, band interpolation and Boltzmann transport (18 atoms, 34 bands, 7,684 irreducible k-points): 5.7 min on 32 vCPUs (AMD EPYC).", "Together these used 21 vCPU-hours."]}}